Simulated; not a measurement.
{"series": "Loss of OEt from As(OEt)Z2 as a radical, in the gas", "what_changes": "the ligand Z, which stays", "about": "These values are gathered from the members' own records, and the series may have further members that aren't given here. A pair of members is compared in the methods that have both. The methods disagree on it if two put it in opposite orders, each by more than any stated margin, and it's otherwise too close to tell if one is within that margin. Signs are counted likewise. A percentage is null where the mean size is within the margin. Agreement between methods doesn't show that they're right.", "quantities": [{"quantity": "the reaction's enthalpy at 298 K, in kJ/mol", "methods_and_checks": ["Single points, in Gaussian bases, on PBE0-D3(BJ) structures, with shared vibrational and spin–orbit terms. CCSD(T) is in a triple-zeta basis, with MP2's correction to quadruple zeta. A member may never have been made. The check that follows covers only the members that are marked as within it. On 36 measured main-group bond enthalpies (nearly all to H, halogens or alkyls, and none of them to Ga or In), ωB97M-V is off by a mean of 10 kJ/mol (3.1%), and passes the marks that were set beforehand."], "members": [{"member": "AsH2(OEt) (Z = H)", "ωB97M-V": 272.2, "PBE0-D3(BJ)": 262.3, "r²SCAN-D4": 255.3, "ωB97M(2)": 285.5, "CCSD(T)": 281.4}, {"member": "AsMe2(OEt) (Z = Me)", "ωB97M-V": 293.9, "PBE0-D3(BJ)": 281.1, "r²SCAN-D4": 276.4, "ωB97M(2)": 307.6, "CCSD(T)": 304.5}, {"member": "AsCl2(OEt) (Z = Cl)", "ωB97M-V": 304.4, "PBE0-D3(BJ)": 292.3, "r²SCAN-D4": 289.6, "ωB97M(2)": 319.1, "CCSD(T)": 315.1}, {"member": "As(OEt)3 (Z = OEt, ethoxo)", "ωB97M-V": 319.0, "PBE0-D3(BJ)": 304.8, "r²SCAN-D4": 302.7, "ωB97M(2)": 331.7, "CCSD(T)": 330.7}], "agreement": {"margin": 4.0, "all methods": {"on_each_member's_sign": {"agree": 4, "disagree": 0}, "on_each_pair's_order": {"agree": 6, "disagree": 0}}, "PBE0-D3(BJ) against ωB97M-V": {"on_each_member's_sign": {"agree": 4, "disagree": 0}, "on_each_pair's_order": {"agree": 6, "disagree": 0}, "mean_difference": -12.2, "mean_absolute_difference_as_percent_of_the_mean_size": 4.1, "mean_absolute_difference_in_changes_between_members_as_percent_of_their_mean_size": 9.0}, "r²SCAN-D4 against ωB97M-V": {"on_each_member's_sign": {"agree": 4, "disagree": 0}, "on_each_pair's_order": {"agree": 6, "disagree": 0}, "mean_difference": -16.4, "mean_absolute_difference_as_percent_of_the_mean_size": 5.5, "mean_absolute_difference_in_changes_between_members_as_percent_of_their_mean_size": 5.8}, "ωB97M(2) against ωB97M-V": {"on_each_member's_sign": {"agree": 4, "disagree": 0}, "on_each_pair's_order": {"agree": 6, "disagree": 0}, "mean_difference": 13.6, "mean_absolute_difference_as_percent_of_the_mean_size": 4.6, "mean_absolute_difference_in_changes_between_members_as_percent_of_their_mean_size": 4.2}, "CCSD(T) against ωB97M-V": {"on_each_member's_sign": {"agree": 4, "disagree": 0}, "on_each_pair's_order": {"agree": 6, "disagree": 0}, "mean_difference": 10.6, "mean_absolute_difference_as_percent_of_the_mean_size": 3.5, "mean_absolute_difference_in_changes_between_members_as_percent_of_their_mean_size": 5.0}}}, {"quantity": "the length of the bond that breaks, in Å", "methods_and_checks": ["Relaxed in PBE0-D3(BJ), in the DFT code. On 33 measured gas-phase bond lengths, PBE0-D3(BJ) is off by a mean of 0.009 Å (0.5%), and passes the marks that were set beforehand."], "members": [{"member": "AsH2(OEt) (Z = H)", "PBE0-D3(BJ)": 1.783}, {"member": "AsMe2(OEt) (Z = Me)", "PBE0-D3(BJ)": 1.807}, {"member": "AsCl2(OEt) (Z = Cl)", "PBE0-D3(BJ)": 1.741}, {"member": "As(OEt)3 (Z = OEt, ethoxo)", "PBE0-D3(BJ)": 1.79}]}]}